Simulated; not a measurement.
{"title": "On amorphous ZrF₄, one Zr atom takes 2 I in exchange for the surface's halide", "sort": "ligand exchange", "process": "A model of a step in thermal atomic layer etching. Materials and reagents are varied systematically, so this pair needn't be a known or workable etch.", "surface": "amorphous ZrF₄. The reacting atom is one of the top Zr atoms, chosen for its low coordination. It starts with 6 F as neighbours, of which 1 F is terminal.", "notation": "Each energy is that of its equation's right side less the left, so it's negative where energy is released. What isn't in square brackets is a gas.", "series": [{"series": "On fluorides and fluorinated surfaces, a metal atom takes 2 I in exchange for the surface's halide", "what_changes": "the surface", "here": "amorphous ZrF₄"}, {"series": "On surfaces of ZrF₄, a metal atom takes 2 I in exchange for the surface's halide", "what_changes": "the face or the site", "here": "amorphous ZrF₄"}, {"series": "On amorphous ZrF₄, one Zr atom takes 2 of an anionic ligand in exchange for the surface's halide", "what_changes": "the ligand", "here": "I"}, {"series": "On amorphous ZrF₄, one Zr atom takes one I after another", "what_changes": "their number", "here": 2}], "method": {"slab": "The slab is the lowest of 16 melts that were quenched within about 25 ps by the learned potential PET-MAD with D3(BJ). Both its sides were relaxed in r²SCAN+rVV10 before its lowest atoms were held. For this record DFT relaxed all but the 29 held atoms of the slab's 105 (Zr₂₁F₈₄), in a periodic cell of 11.80 by 11.80 Å at 90° (1.39 nm²) that is 32.5 Å high.", "dft": "Plane-wave PAW DFT in our DFT code, with a cutoff of 570 eV (around which the plane waves fade out), the Γ point alone, Gaussian smearing of 0.02 eV and a dipole correction. Each gas is one molecule in a box, at the same cutoff. Structures were converged on r²SCAN+rVV10's own forces, to 0.03 eV/Å unless a doubt says otherwise, by our optimiser, in which a learned potential only chooses the next point. Each energy is then a single point with a search for lower electronic states, magnetic ones included. The values in HSE06-D3(BJ), rev-vdW-DF2, RPBE and ωB97M-V are such single points on r²SCAN+rVV10's structures, and not those methods' own minima or saddles. RPBE has no dispersion term, so can put a state that dispersion binds, as it does a large adsorbed molecule, far too high.", "search": "Each changed surface was searched with the potential PET-MAD-S 1.6, learned from r²SCAN without spin, with D3(BJ) added, in 144 to 480 relaxations from random starts, short hot dynamics, ligands placed anew and hops of anions. Only forms in which every ligand is whole and bonded to the reacting atom, and no other metal atom has moved by over 1.6 Å, were counted. Those counts include a deeper search, from new starts and with more moves of anions, for the surface with 2 I on its Zr atom and 2 F fewer and the surface without its Zr atom and 4 F. Molecules' shapes and spins were searched with the learned potential OrbMol-v2. DFT relaxed the lowest one or few of each, and its own lowest is given. A lower form may exist."}, "known_errors": ["This sort missed our check against the temperatures at which chlorosilanes and TiCl₄ begin to etch fluoride powders, which tests only an order. Over 17 cases, the energy of an atom's whole removal from one flat face in r²SCAN+rVV10 put 28 of 38 like pairs (74%) in the measured order, where the mark was 75% and chance gives 50%. Those cases rest on seven slabs, and no other ligand or sort of surface was tested.", "Those repeats were made without any deeper search. On halides, slabs with 1.5 to 2.1 times the atoms changed 12 cases' energies by 0.076 eV on average (2.1% of their mean size), and by at most 0.22. VASP, on the same structures and where it found the same total moments, changed 26 cases' energies by 0.035 eV on average (1.3% of their mean size), and by at most 0.18. A finer k-mesh changed 24 cases' energies by 0.007 eV on average (0.2% of their mean size), and by at most 0.08.", "With two or more ligands on the atom, one search alone can miss a far lower form. ", "Molecules and crystals passed our check of the changes between like cases, against measured or tabulated enthalpies, which include the vibrations that these energies lack. r²SCAN+rVV10's mean errors, with their shares of the enthalpies' mean size, were 0.17 eV (5%) for 19 sublimations of halides, 0.10 eV (9%) for 13 gaseous dimers and adducts, 0.31 eV (33%) for 9 gas reactions that each exchange two to four F for Cl (half of it from InF₃ alone) and 0.33 eV (35%) for 4 reactions that form gaseous acetylacetonates. In the first two groups its values mostly lie above the enthalpies. On r²SCAN+rVV10's structures the four shares were 4, 8, 50 and 52% in HSE06-D3(BJ); 11, 10, 39 and 46% in rev-vdW-DF2; 43, 42, 41 and 53% in RPBE; 4, 5, 35 and 24% in ωB97M-V.", "Energies are electronic ones, extrapolated to no smearing, with no zero-point, thermal or entropy terms and no spin–orbit coupling. They hold for this slab and coverage, and the slab's size wasn't varied for this case.", "These are differences between minima. No barrier was calculated, nor any decomposition of the ligands, and each gas is the one written molecule, though some would condense or form larger ones."], "doubts": ["An amorphous surface has many unlike sites, and this is one site of one small model."], "values": [{"quantity": "energy to take up the last ligand from its acid", "definition": "[the surface with 1 I on its Zr atom and 1 F fewer] + HI → [the surface with 2 I on its Zr atom and 2 F fewer] + HF", "eV": {"r²SCAN+rVV10": 0.75, "HSE06-D3(BJ)": 0.41, "rev-vdW-DF2": 0.79, "RPBE": 1.13, "ωB97M-V": 0.74}, "agreement": "The 4 methods with dispersion agree on the sign, and span 0.38 eV, or 51% of r²SCAN+rVV10's value. RPBE, without dispersion, has the same sign as r²SCAN+rVV10."}, {"quantity": "energy for the atom to leave with its ligands", "definition": "[the surface with 2 I on its Zr atom and 2 F fewer] → [the surface without its Zr atom and 4 F] + ZrF₂I₂", "eV": {"r²SCAN+rVV10": 2.45, "HSE06-D3(BJ)": 2.53, "rev-vdW-DF2": 1.91, "ωB97M-V": 2.5}}, {"quantity": "energy for the atom to leave as its plain halide", "definition": "[the starting surface] → [the surface without its Zr atom and 4 F] + ZrF₄", "eV": {"r²SCAN+rVV10": 2.97, "HSE06-D3(BJ)": 2.73, "rev-vdW-DF2": 2.39, "ωB97M-V": 2.97}}, {"quantity": "energy of the whole removal from this site", "definition": "[the starting surface] + 2 HI → [the surface without its Zr atom and 4 F] + ZrF₂I₂ + 2 HF", "eV": {"r²SCAN+rVV10": 3.58, "HSE06-D3(BJ)": 3.18, "rev-vdW-DF2": 3.11, "ωB97M-V": 3.69}}, {"quantity": "energy to take up the last ligand from another reagent", "definition": "[the surface with 1 I on its Zr atom and 1 F fewer] + SiI₄ → [the surface with 2 I on its Zr atom and 2 F fewer] + SiFI₃", "eV": {"r²SCAN+rVV10": 0.18, "HSE06-D3(BJ)": 0.04, "rev-vdW-DF2": 0.29, "RPBE": 0.65, "ωB97M-V": 0.17}, "agreement": "The 4 methods with dispersion agree on the sign, and span 0.25 eV, or 139% of r²SCAN+rVV10's value. RPBE, without dispersion, has the same sign as r²SCAN+rVV10."}, {"quantity": "energy of the whole removal from this site by that reagent", "definition": "[the starting surface] + 2 SiI₄ → [the surface without its Zr atom and 4 F] + ZrF₂I₂ + 2 SiFI₃", "eV": {"r²SCAN+rVV10": 2.43, "HSE06-D3(BJ)": 2.43, "rev-vdW-DF2": 2.11, "ωB97M-V": 2.54}}], "notes": ["In the search for the surface with 2 I on its Zr atom and 2 F fewer, the learned potential met a form 0.85 eV below its own lowest, in which a ligand broke up or bonded to another atom than a metal's, and which DFT didn't calculate. That potential is unreliable where electrons pass to such a metal: it put a hydride on ZrF₄ 2.2 eV lower with its H moved to an F, which in r²SCAN+rVV10 is 2.7 eV higher.", "With 2 I, a form with a ligand on a neighbouring atom may lie lower."], "states": {"about": "All of these are r²SCAN+rVV10's, unless a key names another method. An atom's number is its place in the cell, and a bonded neighbour is any atom within about 1.3 times the sum of the covalent radii. A slab's gap and edges are those of the whole thin slab at its k-points, surface states and underside included, so they aren't the material's own. Where a molecule has no bound empty level, its LUMO is a state of its box. The dipole is the whole cell's, and is positive where its positive end is on top. Numbers differ from state to state. Positions are those of the reacting atom, its ligands and their bonded neighbours, or of the atoms around a vacancy, with the vacuum along +z.", "each": [{"state": "the starting surface", "formula": "Zr₂₁F₈₄", "bonds_that_tie_it_to_the_surface_Å": {"Zr91": [2.02, 2.03, 2.04, 2.12]}, "bader_charges_e": {"Zr91": 2.89}, "gap_eV": {"r²SCAN+rVV10": 5.57, "HSE06-D3(BJ)": 7.06}, "band_edges_from_the_vacuum_eV": {"r²SCAN+rVV10": {"highest_filled": -10.66, "lowest_empty": -5.09}, "HSE06-D3(BJ)": {"highest_filled": -11.84, "lowest_empty": -4.78}}, "dipole_e_Å": -0.31, "positions_Å": "F26 0.28 5.49 17.56; F31 -1.58 5.10 15.17; F35 2.39 5.20 15.39; F56 0.40 7.38 15.39; F61 0.55 3.36 15.47; F71 0.56 5.50 13.59; Zr91 0.37 5.36 15.69"}, {"state": "the surface with 1 I on its Zr atom and 1 F fewer", "formula": "Zr₂₁IF₈₃", "other_starts_relaxed_by_dft_lie_higher_by_eV": [0.22, 0.36, 0.37], "bonds_that_tie_it_to_the_surface_Å": {"Zr90": [2.02, 2.03, 2.04, 2.11]}, "ligands'_bonds_to_metal_atoms_Å": ["I: I105–Zr90 2.69"], "rise_from_its_starting_place_Å": 0.0, "bader_charges_e": {"Zr90": 2.7, "I105": -0.47}, "gap_eV": {"r²SCAN+rVV10": 3.13, "HSE06-D3(BJ)": 3.89}, "dipole_e_Å": -0.15}, {"state": "the surface with 2 I on its Zr atom and 2 F fewer", "formula": "Zr₂₁I₂F₈₂", "other_starts_relaxed_by_dft_lie_higher_by_eV": [0.15, 0.39, 0.42], "bonds_that_tie_it_to_the_surface_Å": {"Zr89": [2.02, 2.1, 2.15, 2.27]}, "ligands'_bonds_to_metal_atoms_Å": ["I: I104–Zr89 3.09, I104–Zr103 2.91", "I: I105–Zr89 2.74"], "rise_from_its_starting_place_Å": -0.1, "bader_charges_e": {"Zr89": 2.62, "I104": -0.48, "I105": -0.46, "sum over the ligands": -0.94}, "gap_eV": {"r²SCAN+rVV10": 2.49, "HSE06-D3(BJ)": 3.25}, "band_edges_from_the_vacuum_eV": {"r²SCAN+rVV10": {"highest_filled": -7.19, "lowest_empty": -4.7}, "HSE06-D3(BJ)": {"highest_filled": -7.62, "lowest_empty": -4.37}}, "dipole_e_Å": -0.09, "positions_Å": "F26 0.79 3.41 14.22; F30 -1.32 4.90 15.14; F34 2.64 5.17 15.19; F55 0.55 7.33 15.25; F69 0.65 5.71 13.55; Zr89 0.63 5.20 15.59; Zr103 1.43 1.51 14.59; I104 0.83 2.59 17.23; I105 0.40 6.18 18.14"}, {"state": "HI", "formula": "HI", "bonded_neighbours_Å": {"H1": "I2 1.61"}, "bader_charges_e": {"H1": -0.06, "I2": 0.06}}, {"state": "HF", "formula": "HF", "bonded_neighbours_Å": {"H1": "F2 0.92"}, "bader_charges_e": {"H1": 0.72, "F2": -0.72}}, {"state": "the surface without its Zr atom and 4 F", "formula": "Zr₂₀F₈₀", "other_starts_relaxed_by_dft_lie_higher_by_eV": [0.04, 0.15, 0.18, 0.2], "bonded_neighbours_Å": {"F26": "Zr81 1.88", "F67": "Zr86 2.07, Zr82 2.27", "Zr81": "F26 1.88, F5 2.03, F22 2.06, F23 2.13, F55 2.13, F24 2.14, F15 2.39", "Zr82": "8 F at 1.87 to 2.27", "Zr86": "8 F at 2.04 to 2.71", "F34": "Zr90 1.88", "Zr100": "F20 1.88, F30 1.91, F47 2.07, F39 2.08, F45 2.10, F68 2.21", "Zr91": "F40 1.86, F33 2.06, F15 2.08, F19 2.12, F18 2.14, F1 2.26, F58 2.27"}, "gap_eV": {"r²SCAN+rVV10": 5.75, "HSE06-D3(BJ)": 7.24}, "dipole_e_Å": -0.05, "positions_Å": "F26 10.08 4.78 15.34; F34 16.35 15.96 15.55; F67 12.20 6.80 13.77; Zr81 9.21 3.91 13.92; Zr82 11.97 9.03 14.14; Zr86 11.76 6.28 11.81; Zr91 7.92 8.02 14.15; Zr100 13.15 12.91 14.83"}, {"state": "ZrF₂I₂", "formula": "ZrI₂F₂", "bonded_neighbours_Å": {"Zr1": "F3 1.88, F2 1.88, I5 2.71, I4 2.71"}, "bader_charges_e": {"Zr1": 2.39, "F2": -0.67, "F3": -0.67, "I4": -0.53, "I5": -0.53}, "homo_lumo_gap_eV": {"r²SCAN+rVV10": 4.06, "HSE06-D3(BJ)": 4.7}, "positions_Å": "Zr1 7.90 7.71 8.03; F2 8.70 6.92 9.54; F3 6.97 6.37 7.09; I4 6.16 9.62 8.82; I5 9.82 8.76 6.44"}, {"state": "ZrF₄", "formula": "ZrF₄", "bonded_neighbours_Å": {"Zr1": "F5 1.90, F3 1.90, F2 1.90, F4 1.90"}, "bader_charges_e": {"Zr1": 2.75, "F5": -0.69}}, {"state": "SiI₄", "formula": "SiI₄", "bonded_neighbours_Å": {"Si1": "I5 2.44, I3 2.44, I2 2.44, I4 2.44"}, "bader_charges_e": {"Si1": 2.04, "I5": -0.51}}, {"state": "SiFI₃", "formula": "SiI₃F", "bonded_neighbours_Å": {"Si1": "F2 1.58, I5 2.42, I3 2.42, I4 2.42"}, "bader_charges_e": {"Si1": 2.5, "F2": -0.87, "I5": -0.54}}]}, "run_times": ["r²SCAN+rVV10 relaxation in our DFT code, with the learned potential PET-MAD choosing the steps, 19 runs (100 to 105 atoms): 66 to 453 s each on 16 vCPUs (AMD EPYC, Intel Xeon).", "r²SCAN+rVV10 single point in our DFT code, with a search for lower electronic states, 19 runs (100 to 105 atoms): 83 to 688 s each on 16 vCPUs (AMD EPYC, AMD EPYC 9755, Intel Xeon, Intel Xeon 6975P-C, Intel Xeon Platinum 8488C).", "search for low forms with the learned potential PET-MAD and D3(BJ), 8 runs (100 to 105 atoms): 1,279 to 4,433 s each on 16 vCPUs (AMD EPYC, Intel Xeon).", "rev-vdW-DF2 single point in our DFT code, with a search for lower electronic states, 5 runs (100 to 105 atoms): 84 to 153 s each on 16 vCPUs (AMD EPYC, AMD EPYC 9755, Intel Xeon, Intel Xeon Platinum 8488C).", "RPBE single point in our DFT code, with a search for lower electronic states, 5 runs (100 to 105 atoms): 38 to 105 s each on 16 vCPUs (AMD EPYC, Intel Xeon, Intel Xeon 6975P-C).", "HSE06-D3(BJ) single point in our DFT code, with a search for lower electronic states, 5 runs (100 to 105 atoms): 17 to 23 s each on one H100.", "ωB97M-V single point in our DFT code, with a search for lower electronic states, 5 runs (100 to 105 atoms): 43 to 83 s each on one H100.", "search for a molecule's low forms with the learned potential OrbMol-v2, 6 runs (2 to 5 atoms): 9 to 18 s each on 8 vCPUs (AMD EPYC, Intel Xeon).", "r²SCAN+rVV10 relaxation of a molecule in our DFT code, with the learned potential OrbMol-v2 choosing the steps, 6 runs (2 to 5 atoms): 12 to 18 s each on 16 vCPUs (AMD EPYC).", "r²SCAN+rVV10 single point of a molecule in our DFT code, with a search for lower electronic states, 6 runs (2 to 5 atoms): 32 to 137 s each on 8 vCPUs (AMD EPYC, Intel Xeon).", "rev-vdW-DF2 single point of a molecule in our DFT code, with a search for lower electronic states, 6 runs (2 to 5 atoms): 18 to 52 s each on 8 vCPUs (AMD EPYC, AMD EPYC 9755).", "RPBE single point of a molecule in our DFT code, with a search for lower electronic states, 6 runs (2 to 5 atoms): 9 to 46 s each on 8 vCPUs (AMD EPYC, Intel Xeon).", "HSE06-D3(BJ) single point of a molecule in our DFT code, with a search for lower electronic states, 2 runs (2 atoms): 19 to 23 s each on 8 vCPUs (AMD EPYC).", "ωB97M-V single point of a molecule in our DFT code, with a search for lower electronic states, 2 runs (2 atoms): 66 to 90 s each on 8 vCPUs (AMD EPYC).", "HSE06-D3(BJ) single point of a molecule in our DFT code, with a search for lower electronic states (5 atoms): 74 s on 16 vCPUs (Intel Xeon).", "ωB97M-V single point of a molecule in our DFT code, with a search for lower electronic states (5 atoms): 69 s on 16 vCPUs (AMD EPYC).", "HSE06-D3(BJ) single point of a molecule in our DFT code, with a search for lower electronic states, 3 runs (5 atoms): 11 to 17 s each on one H200.", "ωB97M-V single point of a molecule in our DFT code, with a search for lower electronic states, 3 runs (5 atoms): 14 to 20 s each on one H200."]}